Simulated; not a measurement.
{"formula": "HoNi2B2C", "space_group": "I4/mmm", "property": "surface energy and work function", "of": {"face": "(1 0 1)", "termination": "half a plane of Ho, with Ni at 0.83 Å beneath it as cut"}, "method": {"name": "r²SCAN on a slab", "program": "our DFT code", "known_error": "In our r²SCAN tests, work functions were 0.2 eV too low on average and up to 0.7 (37 faces of 16 crystals), and five elements' mean surface energies within 21% of measurement; compounds' are untested."}, "notes": ["The slab has no spin, so any moment that Ni would take up at the face is left out.", "The surface stress is rough: in our test on one face of a metal, it went from 0.8 to 1.9 N/m with the mesh and the thickness.", "The cut leaves half of one plane on each side, and a face that ends in a whole plane can have very different values.", "The slab is bare and stoichiometric. A learned potential (PET-OMat) chose its cut and starting positions, from which r²SCAN relaxed it. A reconstruction may have been missed, and no other thickness was tried.", "The remaining notes are on the crystal's structure and ground state.", "Ho is calculated as trivalent, with its 4f electrons held in the core, so their moment and levels are left out. Its PAW file is pslibrary's, regenerated with an added f projector that was set by agreement with VASP."], "structure": {"cell": {"a": 3.5, "c": 10.408}, "sites": [["Ho", "2a", 0, 0, 0], ["Ni", "4d", 0, 0.5, 0.25], ["B", "4e", 0, 0, 0.3568], ["C", "2b", 0, 0, 0.5]], "relaxed_in": "r²SCAN", "starting_structure": "a calculated one from the Materials Project", "slab": {"atoms": 60, "thickness_A": 16.6, "surface_cell": {"a": 5.76, "b": 7.0, "gamma": 72.3}}}, "values": {"surface_energy_J_per_m2": 2.21, "work_function_eV": 2.64, "tensile_surface_stress_averaged_over_directions_N_per_m": 1.0, "outer_atoms_move_out_from_slab_middle_A": {"Ho": -0.23}}, "ground_state": {"method": "r²SCAN", "program": "our DFT code", "energy_above_hull_meV_per_atom": 0, "magnetic_order_without_4f_moments": "none"}, "notes_on_the_results": {"notes": ["The cut breaks 20.8 Ho–Ni (3.14 Å), 10.4 Ho–C (2.47 Å), 10.4 Ho–Ho (3.50 Å), 10.4 Ni–B (2.07 Å) and 10.4 Ni–Ni (2.47 Å) bonds per nm², besides 20.8 Ho–B (2.89 Å) contacts, for the two new faces together.", "Another cut of this face gives 2.44 J/m², as the mean of its two sides."]}, "run_times": {"this_property": ["The learned potential PET-OMat, first guess at the structure, which DFT may not use (6 atoms): 10 s on 4 vCPUs (AMD EPYC).", "The learned potential PET-OMat, screening and relaxations of candidate slabs, 3 runs (at most 112 atoms): from 51 s (1 face) to 4.2 min (12 faces) on 16 vCPUs, summing to 6.3 min.", "Our DFT code, r²SCAN relaxation in a fixed cell, 4 runs (cell with vacuum): from 16 s (18 atoms, 121 k-points, 5 steps) to 1.9 min (60 atoms, 42 k-points, 6 steps) on 16 vCPUs (AMD EPYC), summing to 3.5 min.", "Our DFT code, r²SCAN single point, 5 runs: from 21 s (18 atoms, 256 k-points, cell with vacuum) to 1.8 min (60 atoms, 80 k-points, cell with vacuum) on 16 vCPUs (AMD EPYC), summing to 4.9 min.", "Our DFT code, r²SCAN single point, 3 runs (6 atoms): from 45 s (3,328 k-points) to 79 s (3,190 k-points) on 4 vCPUs (AMD EPYC), summing to 3.2 min.", "Together these used 4.2 vCPU-hours.", "These runs were for 4 cuts of its faces together."]}}